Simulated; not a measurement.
{"subject": "GaSb with Si on 1.56% of the Ga sites (2.7×10²⁰ cm⁻³)", "series": ["Dopants on 1.56% of the Ga sites of GaSb (2.7×10²⁰ cm⁻³)", "Si on Ga in GaSb"], "host": {"name": "GaSb", "space_group": "F-43m", "conventional_vectors_ang": {"a": [0.0, 0.0, -6.105], "b": [0.0, 6.105, 0.0], "c": [6.105, 0.0, 0.0]}, "about": "Its lattice was relaxed beforehand in our DFT code, with r²SCAN+rVV10.", "conduction_edge_at": "Γ", "valence_edge_at": "Γ"}, "cell": {"about": "One neutral dopant in a periodic cell with the undoped lattice, so the dopants form an ordered array, all of them substitutional, with no pairs, clusters or compensating defects. It doesn't show whether so much can be dissolved, or how much of it would be active in a real sample. In particular, one neutral dopant can't form a negative DX centre by taking another's electron.", "formula": "Ga63Sb64Si", "nearest_dopants_apart_ang": 17.3, "vectors_ang": [[0.0, 12.209, 12.209], [12.209, 0.0, 12.209], [12.209, 12.209, 0.0]]}, "structure": {"method": "r²SCAN in VASP 6.6.1 (our patched build), on a k-mesh of 3×3×3, through Γ, with our own optimiser. PBEsol first relaxed 6 starts with no symmetry in a cell of 64 atoms: the dopant on its site, with its neighbours moved out or in, with a bond broken in either of two ways, and shaken. r²SCAN then relaxed the lowest few there, each with the symmetry that it nearly had, and the best once more with no symmetry and a bond stretched. The lowest, and up to three others that might be lower at this concentration, were then relaxed in this cell. A form with less symmetry is taken only if it's lower by about 0.03 eV. In r²SCAN, a dopant whose valence differs from the replaced atom's began with a moment, and unless one is given lost it, or was lower without it. A hybrid's own relaxation, which wasn't run, might trap a carrier that this leaves free.", "site": "Ga site, beside 4 Sb", "point_group": "-43m", "keeps_the_site's_symmetry": true, "dopant's_move_ang": 0.0, "bonds_ang": ["Sb 2.622", "Sb 2.622", "Sb 2.622", "Sb 2.622"], "the_replaced_atom's_bonds_ang": ["Sb 2.643", "Sb 2.643", "Sb 2.643", "Sb 2.643"], "atoms_near_the_dopant_ang": ["Si 0.000 0.000 0.000", "Sb 1.514 -1.514 -1.514", "Sb 1.514 1.514 1.514", "Sb -1.514 -1.514 1.514", "Sb -1.514 1.514 -1.514"]}, "lattice_strain": {"no_result": "It's left out, as this cell's k-mesh is too coarse. "}, "bands": {"method": "Each method is a self-consistent run in VASP 6.6.1 (our patched build) on the structure above, with a Gaussian smearing of 0.08 eV and no spin–orbit coupling. Our own script unfolds its orbitals by projecting them on the host's Bloch states. A doped cell's band edge is where most of the weight of the host's edge state has gone, so the dopant's own states may lie in the gap beyond it. Where the dopant splits degenerate states, an edge or valley is the mean of those that fold onto one k-point of the cell. Changes are from the same cell with no dopant, and an edge's own shift is against the mean potential at the cores of the host's atoms beyond the dopant's neighbours. A share on an atom is that of the weight within all the atoms' spheres. Carriers count as free where over half of their orbital (or 35%, if that gives a whole number of them) lies on the host's few states nearest the edge, or nearly all on its nearest dozen, and the edge itself holds some. Two filled orbitals that share one such state evenly count as one. The plane waves reach 430 eV, with the PAW files Ga_d_GW, Sb_GW and Si_GW. The undoped host's Fermi surface for that many carriers comes from fine k-meshes of its primitive cell, in the same method, at 0 K, and gives the rigid bands' values. The unfolded band's shift and slope at 2 pairs of k-points then give the values with the dopant, and those with the same carriers in a uniform background in its place. Those points lie away from the array's Bragg planes, on HSE06's surface for the nearest of 0.5, 1, 2 or 3 carriers in the cell. An ordered array also slows an orbital just by mixing in the host's states that it folds nearby, as a random alloy wouldn't. So the slope is divided by that which the same mixture of up to 14 of the nearest would have in the rigid bands. The Fermi level and the edges keep the array's repulsion between those states, except among nearly level ones, whose mean is taken. The optical mass is ne²/ε₀ωp², with ωp unscreened, so a measured plasma edge lies lower by about √ε∞. It has no enhancement by phonons. None of these functionals has the carriers' dynamical screening, which narrows a real doped crystal's gap, and only the hybrid has part of their exchange. The absorption edge is the lowest vertical transition that the carriers don't block, whether or not it's allowed, with no excitons or band tails. The band that holds no carriers is taken to shift as its edge does. The array folds host states near the conduction edge onto each other, and the dopant's self-consistent potential mixes them. The scattering potential is the root-mean-square matrix element between those that first become nearly level, about 0.18 eV from the edge and 0.89 Å⁻¹ apart, times the cell's volume. Where a second band is nearly level at the same wavevector, the mean includes the element with it too, which may be zero by symmetry. In the Born approximation the rate of scattering between them goes as its square. It isn't a mobility, and says nothing of scattering between other states. It's left out where the dopant mixes them strongly with further levels.", "known_error": "The masses missed our check against measured plasma energies: for 10 pairs of host and dopant, HSE06's median error was 32%, and the meta-GGAs' 19 to 34%. In HSE06, Mo in In₂O₃ got no mass, and counts as a miss. P in Ge was within 1%, Sn in In₂O₃ about 10% too light, C in GaAs 45% too heavy, and Nb in SrTiO₃ 65% too light. Two labs' masses for Al in ZnO themselves differ by a factor of 1.8. The rise of the absorption edge, or of the Fermi level over the valence edge, missed our check: for 10 donors in oxides and GaN, HSE06's was always above the measured one, by a median of 0.24 eV, or 82%, and the meta-GGAs' by 0.23 to 0.29 eV. It had the right order in 39 of the 41 pairs of one lab's samples that differ by over 0.05 eV. The gap's narrowing by carriers missed our check: for Si in β-Ga₂O₃ and Zn in GaAs, HSE06 gave only about 12% of that inferred from measurements, and the meta-GGAs about 5%. In our tests on F in ZnO and Al in Si, a cutoff of 620 eV with finer grids moved the meta-GGAs' change of gap, Fermi level and mass by at most 1%. For Al in 54 atoms of Si, a finer k-mesh moved HSE06's by 3%, 1% and under 1%. The array's shape matters. For 147 dopants in two shapes of cell, scaled to one concentration, r²SCAN's change of gap differed by a median of 0.012 eV (28% of it), and for one in ten by over 0.04 eV, or more than its own size. Between two shapes of cell, for 120 donors and acceptors in r²SCAN, the dopant's effect on the Fermi level differed by a median of 0.006 eV (2% of its depth), and for one in ten by over 0.04 eV (9%). Its effect on the mass differed by under 4% of the mass for nine in ten. ", "r²SCAN, a meta-GGA": {"k_mesh": "3×3×3, through Γ", "spin": "It was run without spin.", "outcome": "Each dopant gives 1 free electron to the host's conduction band, or 2.7×10²⁰ cm⁻³.", "gap_change_eV": -0.065, "conduction_edge": {"shift_eV": -0.091, "weight_kept_percent": 77, "on_the_dopant_percent": 4.1, "split_between": [{"shift_eV": -0.091, "weight_percent": 77}, {"shift_eV": 0.1, "weight_percent": 20}]}, "valence_edge": {"shift_eV": -0.026, "weight_kept_percent": 99, "on_the_dopant_percent": 0.1}, "next_valleys": [{"band": "conduction", "at": "L", "from_the_edge_when_undoped_eV": 0.194, "change_eV": 0.045}, {"band": "conduction", "at": "0.81 of the way from Γ to X", "from_the_edge_when_undoped_eV": 0.558, "change_eV": 0.031}], "free_electrons": {"with_the_dopant": {"fermi_level_above_the_conduction_edge_eV": 0.467, "fermi_level_above_the_valence_edge_eV": 0.909, "absorption_edge's_rise_eV": 0.417, "optical_mass_in_electron_masses": 0.157, "unscreened_plasma_energy_eV": 1.56}, "undoped_in_a_uniform_background": {"gap_change_eV": 0.0, "fermi_level_above_the_conduction_edge_eV": 0.422, "absorption_edge's_rise_eV": 0.437, "optical_mass_in_electron_masses": 0.151, "unscreened_plasma_energy_eV": 1.58}, "undoped_with_rigid_bands": {"fermi_level_above_the_conduction_edge_eV": 0.424, "absorption_edge's_rise_eV": 0.439, "optical_mass_in_electron_masses": 0.151, "unscreened_plasma_energy_eV": 1.58, "states_at_the_fermi_level_per_eV_cm3": 1.9e+21}, "rigid_bands'_change_with_spin_orbit_coupling": {"fermi_level's_depth_eV": -0.004, "optical_mass_percent": 1}}, "band_at_the_fermi_surface": {"slope_over_the_undoped_band's": 0.96, "at_each_pair_of_k_points": [0.96, 0.96], "with_only_the_seven_nearest_put_down_to_the_array": 0.95, "with_the_array's_own_slowing": 0.9, "weight_kept_percent": 97, "on_the_dopant_percent": 4.5, "mostly_in_its_shell": "s", "on_the_replaced_atom_when_undoped_percent": 0.8}, "scattering_potential_for_electrons_eV_ang3": 130.0}, "TASK, a meta-GGA made for band gaps": {"k_mesh": "3×3×3, through Γ", "spin": "It was run without spin.", "outcome": "Each dopant gives 1 free electron to the host's conduction band, or 2.7×10²⁰ cm⁻³.", "gap_change_eV": -0.07, "conduction_edge": {"shift_eV": -0.1, "weight_kept_percent": 81, "on_the_dopant_percent": 3.7, "split_between": [{"shift_eV": -0.1, "weight_percent": 81}, {"shift_eV": 0.11, "weight_percent": 16}]}, "valence_edge": {"shift_eV": -0.03, "weight_kept_percent": 99, "on_the_dopant_percent": 0.1}, "next_valleys": [{"band": "conduction", "at": "L", "from_the_edge_when_undoped_eV": 0.217, "change_eV": 0.036}, {"band": "conduction", "at": "0.81 of the way from Γ to X", "from_the_edge_when_undoped_eV": 0.67, "change_eV": 0.01}], "free_electrons": {"with_the_dopant": {"fermi_level_above_the_conduction_edge_eV": 0.468, "fermi_level_above_the_valence_edge_eV": 1.304, "absorption_edge's_rise_eV": 0.42, "optical_mass_in_electron_masses": 0.163, "unscreened_plasma_energy_eV": 1.53}, "undoped_in_a_uniform_background": {"gap_change_eV": -0.001, "fermi_level_above_the_conduction_edge_eV": 0.427, "absorption_edge's_rise_eV": 0.448, "optical_mass_in_electron_masses": 0.158, "unscreened_plasma_energy_eV": 1.55}, "undoped_with_rigid_bands": {"fermi_level_above_the_conduction_edge_eV": 0.431, "absorption_edge's_rise_eV": 0.453, "optical_mass_in_electron_masses": 0.158, "unscreened_plasma_energy_eV": 1.55, "states_at_the_fermi_level_per_eV_cm3": 2e+21}}, "band_at_the_fermi_surface": {"slope_over_the_undoped_band's": 0.97, "at_each_pair_of_k_points": [0.97, 0.97], "with_only_the_seven_nearest_put_down_to_the_array": 0.95, "with_the_array's_own_slowing": 0.92, "weight_kept_percent": 96, "on_the_dopant_percent": 4.3, "mostly_in_its_shell": "s", "on_the_replaced_atom_when_undoped_percent": 0.8}, "scattering_potential_for_electrons_eV_ang3": 140.0}, "LAK, a meta-GGA made for gaps and bonding": {"k_mesh": "3×3×3, through Γ", "spin": "It was run without spin.", "outcome": "Each dopant gives 1 free electron to the host's conduction band, or 2.7×10²⁰ cm⁻³.", "gap_change_eV": -0.09, "conduction_edge": {"shift_eV": -0.116, "weight_kept_percent": 61, "on_the_dopant_percent": 5.5, "split_between": [{"shift_eV": -0.116, "weight_percent": 61}, {"shift_eV": 0.05, "weight_percent": 35}]}, "valence_edge": {"shift_eV": -0.026, "weight_kept_percent": 99, "on_the_dopant_percent": 0.1}, "next_valleys": [{"band": "conduction", "at": "L", "from_the_edge_when_undoped_eV": 0.129, "change_eV": 0.073}, {"band": "conduction", "at": "0.81 of the way from Γ to X", "from_the_edge_when_undoped_eV": 0.464, "change_eV": 0.054}], "free_electrons": {"with_the_dopant": {"fermi_level_above_the_conduction_edge_eV": 0.415, "fermi_level_above_the_valence_edge_eV": 1.086, "absorption_edge's_rise_eV": 0.339, "optical_mass_in_electron_masses": 0.164, "unscreened_plasma_energy_eV": 1.52}, "undoped_in_a_uniform_background": {"gap_change_eV": -0.003, "fermi_level_above_the_conduction_edge_eV": 0.348, "absorption_edge's_rise_eV": 0.359, "optical_mass_in_electron_masses": 0.16, "unscreened_plasma_energy_eV": 1.54}, "undoped_with_rigid_bands": {"fermi_level_above_the_conduction_edge_eV": 0.349, "absorption_edge's_rise_eV": 0.363, "optical_mass_in_electron_masses": 0.16, "unscreened_plasma_energy_eV": 1.54, "states_at_the_fermi_level_per_eV_cm3": 2e+21}}, "band_at_the_fermi_surface": {"slope_over_the_undoped_band's": 0.98, "at_each_pair_of_k_points": [0.96, 0.99], "with_only_the_seven_nearest_put_down_to_the_array": 0.97, "with_the_array's_own_slowing": 0.95, "weight_kept_percent": 96, "on_the_dopant_percent": 4.8, "mostly_in_its_shell": "s", "on_the_replaced_atom_when_undoped_percent": 0.8}, "scattering_potential_for_electrons_eV_ang3": 140.0}, "no_result": {"HSE06": "It wasn't run in this cell."}}, "run_times": ["PBEsol relaxation of a doped cell in VASP, 6 runs (64 atoms): 106 to 283 s each on 16 vCPUs (AMD EPYC, Intel Xeon).", "r²SCAN relaxation of a doped cell in VASP, 3 runs (64 to 128 atoms): 1,513 to 5,908 s each on 32 vCPUs (AMD EPYC, Intel Xeon).", "r²SCAN bands of the doped cell in VASP (128 atoms): 5,255 s on 32 vCPUs (AMD EPYC).", "r²SCAN bands of the undoped cell in VASP (128 atoms): 4,865 s on 32 vCPUs (AMD EPYC).", "r²SCAN bands of the undoped cell with carriers in a uniform background in VASP (128 atoms): 7,520 s on 32 vCPUs (Intel Xeon).", "TASK bands of the doped cell in VASP (128 atoms): 6,101 s on 32 vCPUs (AMD EPYC).", "TASK bands of the undoped cell in VASP (128 atoms): 8,725 s on 32 vCPUs (AMD EPYC).", "TASK bands of the undoped cell with carriers in a uniform background in VASP (128 atoms): 9,955 s on 32 vCPUs (AMD EPYC).", "LAK bands of the doped cell in VASP (128 atoms): 3,150 s on 32 vCPUs (Intel Xeon).", "LAK bands of the undoped cell in VASP (128 atoms): 3,931 s on 32 vCPUs (Intel Xeon).", "LAK bands of the undoped cell with carriers in a uniform background in VASP (128 atoms): 3,638 s on 32 vCPUs (AMD EPYC).", "r²SCAN stress of the doped cell in VASP (128 atoms): 8,364 s on 60 vCPUs (AMD EPYC).", "r²SCAN stress of the undoped cell in VASP (128 atoms): 9,825 s on 60 vCPUs (Intel Xeon)."]}